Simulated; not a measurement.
{"formula": "C16H22N2O5", "space_group": "P1", "property": "refractive index and optical absorption", "method": {"name": "r²SCAN+rVV10 by independent particles, moved to HSE06's gap, without excitons, local fields, phonons or spin–orbit coupling", "program": "dft", "known_error": "In our tests on three crystals of molecules or rare-gas atoms the refractive index was 6 to 9% too high, partly because their relaxed cells are denser than the measured ones."}, "notes": ["Local fields, which are strong in a molecule or a molecular ion, would lower the index most along its bonds, and can halve the birefringence, though they hardly changed a carbonate's.", "The onsets rest on HSE06's gap, which is too narrow in such crystals, and leave out excitons, which lower a real edge and so take back much of that error, or reverse it. In our two tests, that gap lay 0.3 and 0.4 eV above the measured edge of absorption.", "Coordinates of k are in the reciprocal axes of the conventional cell.", "The remaining notes are on the crystal's structure and ground state.", "In a crystal of molecules, the gap in r²SCAN+rVV10 was typically 35 to 45% narrower than by G₀W₀ in our tests."], "values": {"refractive_index_at_long_wavelengths": 1.69, "electronic_permittivity": 2.84, "refractive_index_at_589_nm": 1.72, "refractive_index_at_589_nm_by_polarisation": {"at 43° from c": 1.54, "at 30° from a": 1.78, "at 46° from b": 1.82}, "birefringence_at_long_wavelengths": 0.24, "birefringence_at_589_nm": 0.271, "abbe_number": 27, "onset_of_direct_absorption_at_1_per_μm_eV": 4.22, "onset_above_band_gap_eV": 0.07, "onset_of_direct_absorption_at_10_per_μm_eV": 4.25, "direct_absorption_at_589_nm_per_μm": 0, "efficiency_of_an_ideal_solar_cell_0.5_μm_thick_by_direct_absorption_percent": 0.0}, "structure": {"cell": {"a": 5.023, "b": 5.454, "c": 13.994, "alpha": 83.19, "beta": 81.6, "gamma": 88.49}, "sites": [["C", "1a", 0, 0, 0], ["C", "1a", 0.0244, 0.2075, 0.585], ["C", "1a", 0.1021, 0.7877, 0.6678], ["C", "1a", 0.1159, 0.5329, 0.3961], ["C", "1a", 0.1689, 0.7305, 0.3236], ["C", "1a", 0.1942, 0.4654, 0.7947], ["C", "1a", 0.2145, 0.1618, 0.9373], ["C", "1a", 0.3246, 0.341, 0.9967], ["C", "1a", 0.3988, 0.7219, 0.2445], ["C", "1a", 0.4325, 0.0012, 0.8889], ["C", "1a", 0.7386, 0.4704, 0.171], ["C", "1a", 0.7186, 0.7468, 0.4637], ["C", "1a", 0.7732, 0.9432, 0.391], ["C", "1a", 0.8931, 0.5431, 0.4677], ["C", "1a", 0.914, 1.0105, 0.665], ["C", "1a", 1.0006, 0.9381, 0.3217], ["H", "1a", 0.0499, 0.0904, 0.2654], ["H", "1a", 0.1188, 0.7064, 0.5992], ["H", "1a", 0.0834, 0.9092, 0.063], ["H", "1a", 0.2463, 0.3729, 0.397], ["H", "1a", 0.168, 0.472, 0.0208], ["H", "1a", 0.3027, 0.8465, 0.6753], ["H", "1a", 0.3549, 0.9057, 0.8347], ["H", "1a", 0.3901, 0.2371, 0.0608], ["H", "1a", 0.4945, 0.4429, 0.9543], ["H", "1a", 0.4928, 0.8616, 0.9444], ["H", "1a", 0.6078, 0.1077, 0.8552], ["H", "1a", 0.5418, 0.7514, 0.5181], ["H", "1a", 0.6895, 0.5601, 0.102], ["H", "1a", 0.6378, 0.1012, 0.3891], ["H", "1a", 0.6392, 0.3157, 0.5686], ["H", "1a", 0.7105, 0.9599, 0.6565], ["H", "1a", 0.7626, 0.2724, 0.1695], ["H", "1a", 0.8156, 0.5652, 0.7669], ["H", "1a", 0.9203, 0.5519, 0.1873], ["H", "1a", 0.8241, 0.1078, 0.0256], ["H", "1a", 0.8992, 0.0899, 0.7339], ["H", "1a", 0.9363, 0.8593, 0.9589], ["O", "1a", 0.0656, 0.3016, 0.8647], ["O", "1a", 0.2687, 0.2377, 0.5617], ["O", "1a", 0.4392, 0.4855, 0.7741], ["O", "1a", 0.465, 0.8918, 0.1818], ["O", "1a", 0.521, 0.5, 0.2477], ["N", "1a", 0.8369, 0.3495, 0.5433], ["N", "1a", 1.0141, 0.6072, 0.7498]], "relaxed_in": "r²SCAN+rVV10", "starting_structure": "a measured one from the Crystallography Open Database"}, "ground_state": {"method": "r²SCAN+rVV10", "program": "dft", "energy_above_hull_meV_per_atom": 141, "magnetic_order": "none"}, "notes_on_the_results": {"notes": ["Every transition is moved up by 0.82 eV, which makes the least direct gap 4.22 eV, as in HSE06. The band gap in HSE06 is 4.15 eV, and without phonons nothing is absorbed between the two.", "The transition across r²SCAN+rVV10's least direct gap, at the zone-boundary point k = (0, 0.5, 0), is weak: its Kane energy 2|p|²/m is 0.57 eV, as a mean over polarisations. The first transition at that point whose mean Kane energy is 1 eV or more lies 0.88 eV higher. But absorption is strong just above that gap, so the transition across the least direct gap doesn't describe the edge.", "Some polarisation reaches 1 per μm at 4.22 eV, and at 5.04 eV all of them do, a spread of 0.82 eV. The first polarisation lies at 44° from b and the last at 45° from b, 78° apart.", "Up to 11 eV, the mean ε₂, smoothed by 0.1 eV, has 5 peaks, of which the lowest in energy and the most prominent are 0.94 at 4.3 eV, 2.7 at 5.2 eV, 2.0 at 6.3 eV and 1.6 at 7.2 eV.", "The remaining notes are on the crystal's structure and ground state.", "Its volume ends 11% smaller and its cell's c ends 6% shorter than in the measured structure from which it began. The calculation leaves out thermal and zero-point expansion."]}, "run_times": {"this_property": ["HSE06 single point with band energies (45 atoms, 16 k-points, bands at 6 k-points): 28 s on 16 vCPUs (Intel Xeon).", "r²SCAN+rVV10 single point with independent-particle optics (45 atoms, 48 k-points, 12-point k-mesh for the optics, 162 bands, k·p interpolation between the k-points): 35 s on 16 vCPUs (Intel Xeon).", "r²SCAN+rVV10 single point with independent-particle optics (45 atoms, 48 k-points, 1 k-point for the optics, 61 empty bands): 38 s on 16 vCPUs (Intel Xeon).", "Together these used 27 vCPU-minutes."]}}